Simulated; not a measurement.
{"material": "Pt(001) on TiSi₂(001) (C49 structure)", "family": "metal films on ceramics with which they would react", "design": {"metal": "Pt(001)", "substrate": "C49-TiSi2(001)"}, "interface": "Pt(001) on TiSi₂(001) (C49 structure)", "metal_structure": "fcc", "model": "A clean film on a clean face, at 0 K. It is strained to a common cell with at least six of its atoms to a layer, and never to a smaller one or a multiple of that, even where the two lattices match, so it usually meets the face at many different sites. The work of adhesion is the work to part them, or twice the metal's surface energy if that is less. The contact angle follows from it by the Young–Dupré equation.", "method": "r²SCAN+rVV10 with PAW at 450 eV, in the DFT code. The learned potential PET-MAD searched for the face's reconstruction and the film's placing, and DFT relaxed the lowest that it found, with the ceramic's lower half held and the film's outer layers rigid. There is no dipole correction. Each material's crystal and surface energy, and an insulator's band edges, were calculated once beforehand, and aren't among this design's timed runs.", "check_against_measurements": {"summary": "This method failed its check. On 45 pairs that would react, changes in the work of adhesion were 1.3 J/m² from those of liquid drops, mostly read at second hand, where 0.45 was allowed and predicting none gives 0.94. Under half of the large changes had the right sign. The drops' works were divided by 0.78, for temperature. A real drop lies on the products of its reaction, while this film lies on the unreacted crystal. The angle was not scored, and the height and any barrier are unchecked.", "properties": {}}, "work_of_adhesion_J_per_m2": 5.0, "work_to_part_J_per_m2": 5.1, "work_to_part_before_sides_relax_J_per_m2": 5.95, "work_to_part_by_PET_MAD_J_per_m2": 4.66, "given_back_as_sides_relax_J_per_m2": {"film": 0.59, "ceramic": 0.25}, "contact_angle_degrees": 0, "metal_surface_energy_J_per_m2": 2.5, "ceramic_surface_energy_mean_of_both_faces_J_per_m2": 1.88, "first_layer_above_highest_ceramic_atom_angstrom": 1.42, "first_layer_to_nearest_ceramic_atom": {"Pt–Ti": {"least_angstrom": 2.5, "mean_angstrom": 2.85, "film_atoms": 12, "film_atoms_near_the_least": 8, "near_means_within_angstrom": 0.35}, "Pt–Si": {"least_angstrom": 2.32, "mean_angstrom": 2.41, "film_atoms": 12, "film_atoms_near_the_least": 12, "near_means_within_angstrom": 0.35}}, "in_the_top_angstrom_of_a_cell_of_the_bare_face": "2 Si and 1 Ti", "area_angstrom2": 94.9, "film_principal_strains": [0.029, -0.003], "angle_as_laid_between_film_shortest_in_plane_bond_and_face_shortest_repeat_degrees": 37.4, "k_mesh": [3, 3, 1], "crystals": ["TiSi₂ is indexed in Cmcm, with a = 3.521 Å, b = 13.469 Å, c = 3.562 Å, as DFT relaxed it. It started from the Materials Project's entry mp-1077503, which PET-MAD relaxed first."], "structure_relaxed_by_PET_MAD": {"cell_angstrom": [[-7.852, -3.407, 0.0], [4.289, -10.221, 0.0], [0.0, 0.0, 27.837]], "elements": ["Ti", "Ti", "Ti", "Ti", "Si", "Si", "Si", "Si", "Si", "Si", "Si", "Si", "Ti", "Ti", "Ti", "Ti", "Si", "Si", "Si", "Si", "Si", "Si", "Si", "Si", "Ti", "Ti", "Ti", "Ti", "Si", "Si", "Si", "Si", "Si", "Si", "Si", "Si", "Ti", "Ti", "Ti", "Ti", "Si", "Si", "Si", "Si", "Si", "Si", "Si", "Si", "Ti", "Ti", "Ti", "Ti", "Si", "Si", "Si", "Si", "Si", "Si", "Si", "Si", "Ti", "Ti", "Ti", "Ti", "Si", "Si", "Si", "Si", "Si", "Si", "Si", "Si", "Pt", "Pt", "Pt", "Pt", "Pt", "Pt", "Pt", "Pt", "Pt", "Pt", "Pt", "Pt", "Pt", "Pt", "Pt", "Pt", "Pt", "Pt", "Pt", "Pt", "Pt", "Pt", "Pt", "Pt", "Pt", "Pt", "Pt", "Pt", "Pt", "Pt", "Pt", "Pt", "Pt", "Pt", "Pt", "Pt", "Pt", "Pt", "Pt", "Pt", "Pt", "Pt", "Pt", "Pt", "Pt", "Pt", "Pt", "Pt"], "positions_angstrom": [[-3.992, -9.877, 5.693], [-3.101, -6.47, 5.693], [-2.21, -3.063, 5.693], [2.969, -9.877, 5.693], [-0.735, -5.268, 5.5], [0.155, -1.861, 5.5], [-2.517, -12.082, 5.5], [-1.626, -8.675, 5.5], [-5.485, -7.667, 5.622], [-4.594, -4.26, 5.622], [0.585, -11.074, 5.622], [1.476, -7.667, 5.622], [0.416, -3.749, 7.372], [-6.545, -3.749, 7.372], [-1.366, -10.563, 7.372], [-0.475, -7.156, 7.372], [-2.975, -8.322, 7.392], [-2.084, -4.915, 7.392], [-1.193, -1.508, 7.392], [-3.866, -11.729, 7.392], [1.913, -5.961, 7.321], [-5.048, -5.961, 7.321], [-4.157, -2.554, 7.321], [1.022, -9.368, 7.321], [-4.014, -9.87, 9.174], [-3.123, -6.463, 9.174], [-2.233, -3.056, 9.174], [2.947, -9.87, 9.174], [-0.573, -5.31, 9.174], [0.318, -1.903, 9.174], [-2.354, -12.124, 9.174], [-1.464, -8.717, 9.174], [-5.489, -7.664, 9.174], [-4.599, -4.257, 9.174], [0.581, -11.071, 9.174], [1.472, -7.664, 9.174], [0.46, -3.771, 10.917], [-6.53, -3.753, 10.922], [-1.327, -10.556, 10.951], [-0.416, -7.172, 10.95], [-3.003, -8.315, 10.935], [-2.146, -4.881, 10.901], [-1.297, -1.492, 10.918], [-3.894, -11.728, 10.953], [1.965, -5.988, 10.954], [-5.051, -5.95, 10.924], [-4.156, -2.536, 10.955], [1.058, -9.383, 10.986], [-3.932, -9.876, 12.695], [-3.106, -6.43, 12.607], [-2.277, -3.08, 12.676], [2.974, -9.904, 12.718], [-0.616, -5.278, 12.67], [0.206, -1.928, 12.656], [-2.364, -12.135, 12.743], [-1.536, -8.614, 12.77], [-5.445, -7.683, 12.725], [-4.657, -4.24, 12.734], [0.556, -11.079, 12.83], [1.555, -7.673, 12.787], [0.441, -3.752, 14.341], [-6.684, -3.89, 14.406], [-1.375, -10.473, 14.45], [-0.299, -7.037, 14.402], [-2.768, -7.722, 14.92], [-2.159, -5.082, 14.478], [-1.318, -1.715, 14.601], [-3.811, -11.743, 14.642], [2.088, -5.938, 14.59], [-4.972, -6.013, 14.46], [-4.403, -2.606, 14.699], [1.017, -9.33, 14.742], [-4.467, -22.306, 16.395], [-5.299, -19.672, 16.532], [-6.109, -16.947, 15.982], [-3.178, -24.728, 16.4], [-1.838, -21.204, 16.38], [-2.706, -18.597, 16.482], [-3.461, -15.877, 16.428], [-0.561, -23.636, 15.952], [-7.233, -23.342, 15.843], [-8.025, -20.751, 16.492], [-8.727, -18.101, 16.378], [-5.741, -25.865, 16.372], [-5.064, -24.082, 18.441], [-6.116, -21.551, 18.447], [-7.107, -18.905, 18.468], [-8.147, -16.356, 18.413], [-2.378, -22.976, 18.409], [-3.465, -20.407, 18.484], [-4.532, -17.767, 18.406], [-5.538, -15.236, 18.347], [0.216, -21.816, 18.319], [-0.8, -19.304, 18.402], [-1.89, -16.663, 18.484], [-2.963, -14.066, 18.415], [-4.209, -22.223, 20.375], [-5.281, -19.668, 20.375], [-6.353, -17.113, 20.375], [-3.137, -24.778, 20.375], [-1.592, -21.088, 20.375], [-2.664, -18.532, 20.375], [-3.736, -15.977, 20.375], [-0.52, -23.643, 20.375], [-6.826, -23.359, 20.375], [-7.898, -20.804, 20.375], [-8.97, -18.248, 20.375], [-5.754, -25.914, 20.375], [-4.982, -24.069, 22.338], [-6.054, -21.513, 22.338], [-7.126, -18.958, 22.338], [-8.198, -16.403, 22.338], [-2.364, -22.933, 22.338], [-3.436, -20.378, 22.338], [-4.509, -17.823, 22.338], [-5.581, -15.267, 22.338], [0.253, -21.797, 22.338], [-0.819, -19.242, 22.338], [-1.891, -16.687, 22.338], [-2.964, -14.132, 22.338]]}, "structure_relaxed_by_DFT": {"cell_angstrom": [[-7.852, -3.407, 0.0], [4.289, -10.221, 0.0], [0.0, 0.0, 27.837]], "elements": ["Ti", "Ti", "Ti", "Ti", "Si", "Si", "Si", "Si", "Si", "Si", "Si", "Si", "Ti", "Ti", "Ti", "Ti", "Si", "Si", "Si", "Si", "Si", "Si", "Si", "Si", "Ti", "Ti", "Ti", "Ti", "Si", "Si", "Si", "Si", "Si", "Si", "Si", "Si", "Ti", "Ti", "Ti", "Ti", "Si", "Si", "Si", "Si", "Si", "Si", "Si", "Si", "Ti", "Ti", "Ti", "Ti", "Si", "Si", "Si", "Si", "Si", "Si", "Si", "Si", "Ti", "Ti", "Ti", "Ti", "Si", "Si", "Si", "Si", "Si", "Si", "Si", "Si", "Pt", "Pt", "Pt", "Pt", "Pt", "Pt", "Pt", "Pt", "Pt", "Pt", "Pt", "Pt", "Pt", "Pt", "Pt", "Pt", "Pt", "Pt", "Pt", "Pt", "Pt", "Pt", "Pt", "Pt", "Pt", "Pt", "Pt", "Pt", "Pt", "Pt", "Pt", "Pt", "Pt", "Pt", "Pt", "Pt", "Pt", "Pt", "Pt", "Pt", "Pt", "Pt", "Pt", "Pt", "Pt", "Pt", "Pt", "Pt"], "positions_angstrom": [[-3.992, -9.877, 5.693], [-3.101, -6.47, 5.693], [-2.21, -3.063, 5.693], [2.969, -9.877, 5.693], [-0.735, -5.268, 5.5], [0.155, -1.861, 5.5], [-2.517, -12.082, 5.5], [-1.626, -8.675, 5.5], [-5.485, -7.667, 5.622], [-4.594, -4.26, 5.622], [0.585, -11.074, 5.622], [1.476, -7.667, 5.622], [0.416, -3.749, 7.372], [-6.545, -3.749, 7.372], [-1.366, -10.563, 7.372], [-0.475, -7.156, 7.372], [-2.975, -8.322, 7.392], [-2.084, -4.915, 7.392], [-1.193, -1.508, 7.392], [-3.866, -11.729, 7.392], [1.913, -5.961, 7.321], [-5.048, -5.961, 7.321], [-4.157, -2.554, 7.321], [1.022, -9.368, 7.321], [-4.014, -9.87, 9.174], [-3.123, -6.463, 9.174], [-2.233, -3.056, 9.174], [2.947, -9.87, 9.174], [-0.573, -5.31, 9.174], [0.318, -1.903, 9.174], [-2.354, -12.124, 9.174], [-1.464, -8.717, 9.174], [-5.489, -7.664, 9.174], [-4.599, -4.257, 9.174], [0.581, -11.071, 9.174], [1.472, -7.664, 9.174], [0.452, -3.763, 10.939], [-6.538, -3.755, 10.934], [-1.336, -10.558, 10.968], [-0.431, -7.165, 10.964], [-2.98, -8.327, 10.956], [-2.112, -4.893, 10.923], [-1.269, -1.496, 10.938], [-3.892, -11.728, 10.967], [1.967, -5.986, 10.976], [-5.04, -5.954, 10.948], [-4.146, -2.538, 10.975], [1.056, -9.382, 11.009], [-3.936, -9.887, 12.749], [-3.101, -6.438, 12.648], [-2.264, -3.079, 12.721], [2.979, -9.897, 12.762], [-0.626, -5.271, 12.707], [0.204, -1.921, 12.69], [-2.378, -12.146, 12.746], [-1.547, -8.626, 12.804], [-5.436, -7.682, 12.764], [-4.638, -4.239, 12.756], [0.574, -11.07, 12.837], [1.543, -7.672, 12.815], [0.463, -3.752, 14.354], [-6.649, -3.884, 14.411], [-1.36, -10.528, 14.446], [-0.313, -7.046, 14.431], [-2.781, -7.808, 14.904], [-2.161, -5.066, 14.512], [-1.252, -1.685, 14.617], [-3.737, -11.777, 14.648], [2.041, -5.921, 14.606], [-4.968, -5.977, 14.482], [-4.402, -2.624, 14.766], [0.963, -9.327, 14.76], [-4.536, -22.323, 16.416], [-5.32, -19.7, 16.558], [-6.05, -16.899, 15.964], [-3.21, -24.711, 16.449], [-1.94, -21.18, 16.41], [-2.73, -18.553, 16.532], [-3.426, -15.851, 16.457], [-0.602, -23.591, 15.941], [-7.313, -23.383, 15.847], [-8.003, -20.751, 16.498], [-8.718, -18.088, 16.428], [-5.733, -25.877, 16.429], [-5.074, -24.08, 18.472], [-6.129, -21.555, 18.462], [-7.122, -18.914, 18.492], [-8.156, -16.362, 18.445], [-2.383, -22.965, 18.43], [-3.491, -20.397, 18.514], [-4.567, -17.754, 18.41], [-5.555, -15.231, 18.339], [0.188, -21.815, 18.305], [-0.808, -19.303, 18.411], [-1.898, -16.665, 18.493], [-2.981, -14.065, 18.449], [-4.229, -22.222, 20.358], [-5.301, -19.667, 20.358], [-6.373, -17.112, 20.358], [-3.157, -24.778, 20.358], [-1.612, -21.087, 20.358], [-2.684, -18.532, 20.358], [-3.756, -15.976, 20.358], [-0.54, -23.642, 20.358], [-6.846, -23.358, 20.358], [-7.918, -20.803, 20.358], [-8.991, -18.248, 20.358], [-5.774, -25.913, 20.358], [-5.002, -24.068, 22.321], [-6.074, -21.513, 22.321], [-7.146, -18.957, 22.321], [-8.218, -16.402, 22.321], [-2.384, -22.932, 22.321], [-3.456, -20.377, 22.321], [-4.529, -17.822, 22.321], [-5.601, -15.267, 22.321], [0.233, -21.796, 22.321], [-0.839, -19.241, 22.321], [-1.912, -16.686, 22.321], [-2.984, -14.131, 22.321]]}, "work_of_adhesion_is_capped": "The calculated work to part is larger than the metal's own work of cohesion, so the work of adhesion is the latter. The work to part is the interface's, and a margin of under about 0.1 J/m² doesn't settle which would break first.", "notes_on_the_results": {"warnings": ["The ceramic's top, from which the height is taken, is at its highest Si, and 0.27 Å above the bare face's. Of the atoms in its outer 1 Å, 4 of 8 Si have risen by 0.10 to 0.27 Å and 1 of 8 Si has sunk by 0.12 Å. The rest have kept their heights within 0.1 Å.", "The ceramic itself would cleave for less than the work of adhesion, at 3.76 J/m².", "By PET-MAD's energies of known phases, these two would react, by 0.66 eV an atom. This is their contact before any new phase has grown."]}, "run_times": ["search of a film's placings with PET-MAD (120 atoms): 123 s on 16 vCPUs (AMD EPYC).", "r²SCAN+rVV10 relaxation of a slab, 5 runs (48 to 120 atoms): 52 to 1,389 s each on 16 vCPUs (Intel Xeon)."]}